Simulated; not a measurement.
{"series": "decomposition of an adsorbed fragment, as the reaction changes (crystal: Si; face: (001)-2×1; cover of the other sites: none; site: the two atoms of one dimer; other atom's group: H; a guest atom: with one C atom just under the site)", "what_changes": "the reaction", "about": "These values are gathered from the members' own records, and the series may have further members that aren't given here. A pair of members is compared in the methods that have both. The methods disagree on it if two put it in opposite orders, each by more than any stated margin, and it's otherwise too close to tell if one is within that margin. Signs are counted likewise. A percentage is null where the mean size is within the margin. Agreement between methods doesn't show that they're right.", "quantities": [{"quantity": "the barrier from the lowest earlier minimum on the surface to the saddle, in eV", "methods_and_checks": ["Plane-wave PAW DFT on slabs in the DFT code, with no zero-point terms. A learned potential proposed the structures, r²SCAN+rVV10 converged them, and any other method is a single point on those. This sort of step missed our check against measurements. Against a barrier that we estimated from the measured lifetime of SiH₃ on Si(001) and an assumed prefactor, with zero-point terms added and the lowest of our mechanisms, r²SCAN+rVV10 was 0.34 eV too low (36% of its size). On the same structures the error was 0.34 eV (37%) in HSE06-D3(BJ), 0.53 eV (56%) in rev-vdW-DF2, 0.40 eV (43%) in RPBE. RPBE has no dispersion term, so can put a state that dispersion binds, as it does a large adsorbed molecule, far too high. The methods' agreement is therefore also counted without it."], "members": [{"member": "BH₂* → BH* + H*, at the two atoms of one dimer (Si–BH₂ and Si–H)", "note": "Its own record lists a doubt. ", "r²SCAN+rVV10": 0.87, "HSE06-D3(BJ)": 0.93, "rev-vdW-DF2": 0.86, "RPBE": 0.87}, {"member": "GeH₃* → GeH₂* + H*, at the two atoms of one dimer (Si–GeH₃ and Si–H)", "note": "Other bonds changed too, so its value isn't this step's."}, {"member": "PH₂* → PH* + H*, at the two atoms of one dimer (Si–PH₂ and Si–H)", "note": "Its own record lists a doubt. ", "r²SCAN+rVV10": 0.81, "HSE06-D3(BJ)": 0.88, "rev-vdW-DF2": 0.78, "RPBE": 0.77}, {"member": "SiH₃* → SiH₂* + H*, at the two atoms of one dimer (Si–SiH₃ and Si–H)", "note": "Its value was withheld."}], "agreement": {"margin": 0.03, "all methods but RPBE": {"on_each_member's_sign": {"agree": 2, "disagree": 0}, "on_each_pair's_order": {"agree": 1, "disagree": 0}}, "all methods": {"on_each_member's_sign": {"agree": 2, "disagree": 0}, "on_each_pair's_order": {"agree": 1, "disagree": 0}}, "HSE06-D3(BJ) against r²SCAN+rVV10": {"on_each_member's_sign": {"agree": 2, "disagree": 0}, "on_each_pair's_order": {"agree": 1, "disagree": 0}, "mean_difference": 0.065, "mean_absolute_difference_as_percent_of_the_mean_size": 7.7, "mean_absolute_difference_in_changes_between_members_as_percent_of_their_mean_size": 16.7}, "rev-vdW-DF2 against r²SCAN+rVV10": {"on_each_member's_sign": {"agree": 2, "disagree": 0}, "on_each_pair's_order": {"agree": 1, "disagree": 0}, "mean_difference": -0.02, "mean_absolute_difference_as_percent_of_the_mean_size": 2.4, "mean_absolute_difference_in_changes_between_members_as_percent_of_their_mean_size": 33.3}, "RPBE against r²SCAN+rVV10": {"on_each_member's_sign": {"agree": 2, "disagree": 0}, "on_each_pair's_order": {"agree": 1, "disagree": 0}, "mean_difference": -0.02, "mean_absolute_difference_as_percent_of_the_mean_size": 2.4, "mean_absolute_difference_in_changes_between_members_as_percent_of_their_mean_size": 66.7}}}, {"quantity": "the largest rise on the whole way from the reactants to the products, any desorption included, in eV", "methods_and_checks": ["Plane-wave PAW DFT on slabs in the DFT code, with no zero-point terms. A learned potential proposed the structures, r²SCAN+rVV10 converged them, and any other method is a single point on those. This sort of step missed our check against measurements. Against a barrier that we estimated from the measured lifetime of SiH₃ on Si(001) and an assumed prefactor, with zero-point terms added and the lowest of our mechanisms, r²SCAN+rVV10 was 0.34 eV too low (36% of its size). On the same structures the error was 0.34 eV (37%) in HSE06-D3(BJ), 0.53 eV (56%) in rev-vdW-DF2, 0.40 eV (43%) in RPBE. RPBE has no dispersion term, so can put a state that dispersion binds, as it does a large adsorbed molecule, far too high. The methods' agreement is therefore also counted without it."], "members": [{"member": "BH₂* → BH* + H*, at the two atoms of one dimer (Si–BH₂ and Si–H)", "note": "Its own record lists a doubt. ", "r²SCAN+rVV10": 0.87, "HSE06-D3(BJ)": 0.93, "rev-vdW-DF2": 0.86, "RPBE": 0.87}, {"member": "GeH₃* → GeH₂* + H*, at the two atoms of one dimer (Si–GeH₃ and Si–H)", "note": "Other bonds changed too, so its value isn't this step's."}, {"member": "PH₂* → PH* + H*, at the two atoms of one dimer (Si–PH₂ and Si–H)", "note": "Its own record lists a doubt. ", "r²SCAN+rVV10": 0.81, "HSE06-D3(BJ)": 0.88, "rev-vdW-DF2": 0.78, "RPBE": 0.77}, {"member": "SiH₃* → SiH₂* + H*, at the two atoms of one dimer (Si–SiH₃ and Si–H)", "note": "Its value was withheld."}], "agreement": {"margin": 0.03, "all methods but RPBE": {"on_each_member's_sign": {"agree": 2, "disagree": 0}, "on_each_pair's_order": {"agree": 1, "disagree": 0}}, "all methods": {"on_each_member's_sign": {"agree": 2, "disagree": 0}, "on_each_pair's_order": {"agree": 1, "disagree": 0}}, "HSE06-D3(BJ) against r²SCAN+rVV10": {"on_each_member's_sign": {"agree": 2, "disagree": 0}, "on_each_pair's_order": {"agree": 1, "disagree": 0}, "mean_difference": 0.065, "mean_absolute_difference_as_percent_of_the_mean_size": 7.7, "mean_absolute_difference_in_changes_between_members_as_percent_of_their_mean_size": 16.7}, "rev-vdW-DF2 against r²SCAN+rVV10": {"on_each_member's_sign": {"agree": 2, "disagree": 0}, "on_each_pair's_order": {"agree": 1, "disagree": 0}, "mean_difference": -0.02, "mean_absolute_difference_as_percent_of_the_mean_size": 2.4, "mean_absolute_difference_in_changes_between_members_as_percent_of_their_mean_size": 33.3}, "RPBE against r²SCAN+rVV10": {"on_each_member's_sign": {"agree": 2, "disagree": 0}, "on_each_pair's_order": {"agree": 1, "disagree": 0}, "mean_difference": -0.02, "mean_absolute_difference_as_percent_of_the_mean_size": 2.4, "mean_absolute_difference_in_changes_between_members_as_percent_of_their_mean_size": 66.7}}}, {"quantity": "the reaction energy, in eV"}]}